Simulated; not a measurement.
{"formula": "TbDy(PO4)2", "space_group": "I-4m2", "property": "band gap", "method": {"name": "HSE06, without phonons or spin–orbit coupling", "program": "our DFT code"}, "notes": ["HSE06's band edges were sought on its k-mesh, at points where the ground state's bands lie at or near their edges, and where its own levels pointed to a narrower gap. So a place that symmetry doesn't fix is usually taken from those bands, and is only rough.", "Real 4f levels can lie within the gap, and absorb light below it.", "Coordinates of k are in the reciprocal axes of the conventional cell.", "The remaining notes are on the crystal's structure and ground state.", "Tb and Dy are calculated as trivalent, with their 4f electrons held in the core, so those moments and levels are left out. Their PAW files are pslibrary's, regenerated with an added f projector that was set by agreement with VASP."], "values": {"band_gap_eV": 7.93, "gap_type": "indirect", "valence_top_at": "Γ", "conduction_bottom_at": "near k = (0.33, 0.33, 0)", "least_direct_gap_eV": 7.99, "least_direct_gap_at": "Γ"}, "structure": {"cell": {"a": 6.909, "c": 6.03}, "sites": [["Tb", "2a", 0, 0, 0], ["Dy", "2c", 0, 0.5, 0.25], ["P", "2b", 0, 0, 0.5], ["P", "2d", 0, 0.5, 0.75], ["O", "8i", 0.175, 0, 0.6586], ["O", "8i", 0.3258, 0, 0.0905]], "relaxed_in": "r²SCAN", "starting_structure": "a guess, made by putting other elements into another crystal's structure, and relaxing or resizing it with learned potentials"}, "ground_state": {"method": "r²SCAN", "program": "our DFT code", "energy_above_hull_meV_per_atom": 0, "band_gap_eV": 6.73, "magnetic_order_without_4f_moments": "none"}, "notes_on_the_results": {"notes": ["The remaining notes are on the crystal's structure and ground state.", "Tb's filled 4f level can really lie above the anions' bands, and narrow the gap greatly. Tb₂O₃'s measured optical gap is 3.8 eV (quoted by Gillen et al., arXiv:1208.0503), while in our test HSE06 gave 5.1 with Tb's 4f shell frozen."], "on_the_method": {"known_error": "In our tests on 19 crystals other than halides to which it gave over 6 eV, HSE06 missed the measured gap, mostly an edge of absorption, by 0.65 eV on average, and was usually too narrow."}}, "run_times": {"this_property": ["Our DFT code, HSE06 single point with band energies (12 atoms, 32 k-points, bands at 2 k-points): 37 s on 16 vCPUs (Intel Xeon)."]}}